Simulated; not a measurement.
{"formula": "Ca2NiSi", "space_group": "Amm2", "property": "orbital make-up of the electronic states", "method": {"name": "r²SCAN, with Löwdin's projections of the states", "program": "our DFT code", "known_error": "In our tests on 61 crystals, our DFT code and VASP agreed within 0.05 eV on a centre and 1 point on a share nine times in ten, but another choice of orbitals often changes a share by 10 to 60% of itself, and typically moves a centre by 0.1 eV, or by 0.3 for an early metal's d and 0.7 for a metal's p."}, "notes": ["Our DFT code projects the states on free atoms' orbitals, made orthogonal by Löwdin's method, and our own script averages over energy, so counts and shares are approximate.", "A shell's centre is the mean energy of the middle 80% of its filled states, over all its element's atoms, and its marks are the means around their 10% and 90% points. Its count includes its share of the bonds, so a formally empty shell has one too.", "Energies are from the Fermi level, and states are counted down to −12 eV, or −17 for Si 3p. A shell may have gaps between its marks, so its centre is a mean and needn't be a level. Weight in a distant band can pull a mark far out, and the centre too.", "Densities of states are of both spins, and are converged to about 5%, except beside narrow peaks and in dips. Those at the Fermi level are averaged over about 0.1 eV, so beside a steep edge they take in its tail.", "The rest of the states lies in shells that aren't named, such as most elements' outer s, or in no orbital, as between the atoms. Most metals' empty p shells aren't projected on, so their neighbours' counts and shares take in part of that weight.", "The empty d shell of Ca is projected on for the shares, and not for the counts.", "The d shell of Ca is wide enough to take in part of the neighbours' states, so its weight at the Fermi level can be too high."], "caution": "The crystal's structure or ground state is in some doubt; see the notes after the results.", "structure": {"cell": {"a": 4.261, "b": 4.597, "c": 9.598}, "sites": [["Ca", "2a", 0, 0, 0], ["Ca", "2b", 0.5, 0, 0.2984], ["Ni", "2a", 0, 0, 0.6811], ["Si", "2b", 0.5, 0, 0.6151]], "relaxed_in": "r²SCAN", "starting_structure": "a calculated one from the Alexandria database"}, "values": {"filled_shells": {"Ni 3d": {"electrons_per_atom": 9.1, "centre_eV": -1.69, "lower_mark_eV": -2.7, "upper_mark_eV": -0.9}, "Si 3p": {"electrons_per_atom": 4.0, "centre_eV": -2.31, "lower_mark_eV": -3.8, "upper_mark_eV": -0.5}}, "states_at_the_fermi_level_per_eV_per_atom": 0.39, "mean_states_per_eV_per_atom_in_ranges_from_the_fermi_level": {"−1.5 to 0 eV": 0.97, "−0.3 to 0 eV": 0.48, "0 to 0.3 eV": 0.42, "0 to 1.5 eV": 0.51}, "shares_at_the_fermi_level_percent": {"Ni 3d": 29, "Ca 3d": 28, "Si 3p": 26, "the rest": 18}, "states_at_the_fermi_level_per_eV_per_atom_of_its_element": {"Ca 3d": 0.21, "Ni 3d": 0.45, "Si 3p": 0.4}}, "ground_state": {"method": "r²SCAN", "program": "our DFT code", "energy_above_hull_meV_per_atom": 73, "magnetic_order": "none"}, "notes_on_the_results": {"notes": ["Within 1.5 eV of the Fermi level the density of states, per eV and atom and averaged over about 0.1 eV, is highest (2.66) at the lower end of that range. Within 1.5 eV of the Fermi level it is lowest (0.37) at +0.05 eV.", "The remaining notes are on the crystal's structure and ground state.", "Another structure of this formula, one from Alexandria in space group R3m, lies 54 meV per atom below the crystal."]}, "run_times": {"this_property": ["Our DFT code, r²SCAN single point with density of states, 2 runs (4 atoms, 648 k-points, 16×16×16 k-mesh for the density of states): 20 to 22 s each on 16 vCPUs (AMD EPYC).", "Of these, the runs added for the analysis of the shells (methods run: r²SCAN) used 5.9 vCPU-minutes.", "Of these, the runs added for the analysis of the Fermi level (methods run: r²SCAN) used 5.3 vCPU-minutes.", "A calculation may also rest on runs that weren't added for it."]}}